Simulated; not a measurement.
{"formula": "HoMoB4", "space_group": "Pbam", "property": "phonon spectrum", "method": {"name": "harmonic phonons by finite displacements in r²SCAN", "program": "Our DFT code for the forces and phonopy 4.13 for the interpolation, with our own scripts for the force constants and sums", "known_error": "In our tests of r²SCAN on insulators without moments, the highest optical frequency at Γ, without any longitudinal shift, was typically 1.3% from the measured one (91 crystals) and the entropy at 298 K 1.2% (62), with nine in ten within about 6 and 4%, but one soft polar mode was 30% too low."}, "notes": ["The force constants are from frozen waves at 8 distinct wavevectors, on a superlattice that is at least 7 Å across.", "The LO–TO splitting is from Born charges and ε∞ found by perturbation theory in our DFT code with r²SCAN.", "On a superlattice under 10 Å across the displacements may be off by 5% or more, since it has few of the long waves on which they rest.", "The sums over the modes are given whether or not the crystal survives to each temperature, and leave out anharmonicity and thermal expansion.", "The sums also lack the part of the 4f electrons that are held in the core.", "An instability between the calculated wavevectors could be missed, as could a weak one to a uniform strain.", "The Debye temperature is that of a Debye spectrum with the same mean frequency, and can lie far from the usual one, which rests on the sound waves.", "The dispersion's lines are in the reciprocal axes of the conventional cell, and run from Γ up to the wave that doubles the primitive cell. A point with * is interpolated, which is least sure for the lowest branches, and can make a real mode imaginary. At ζ = 0 the longitudinal modes have their shift for that direction. On a superlattice under 10 Å across, a low mode with * can be off by half or more, as one was in our test of HfVGe.", "Wavevectors q are in the reciprocal axes of the conventional cell.", "Our tests of these vibrations against measurement had no crystal with a partly filled 4f shell in the core.", "The remaining notes are on the crystal's structure and ground state.", "Ho is calculated as trivalent, with its 4f electrons held in the core, so their moment and levels are left out. Its PAW file is pslibrary's, regenerated with an added f projector that was set by agreement with VASP.", "In an intermetallic compound, boride, carbide or silicide of a transition metal, the gap in r²SCAN can be too wide as well as too narrow."], "values": {"has_imaginary_modes": false, "highest_frequency_cm-1": 897, "optical_frequencies_at_gamma_cm-1": [107, 111, 117, 117, 134, 134, 134, 144, 153, 172, 175, 182, 184, 213, 213, 244, 246, 252, 255, 329, 332, 376, 384, 388, 424, 425, 435, 451, 459, 460, 476, 477, 489, 523, 532, 535, 540, 543, 555, 562, 564, 570, 578, 581, 600, 603, 619, 620, 622, 624, 628, 629, 634, 645, 692, 703, 707, 774, 776, 790, 790, 807, 808, 833, 844, 845, 852, 881, 886], "frequencies_at_zone_boundary_cm-1": {"q = (0, 1/2, 0)": [69, 69, 70, 70, 101, 101, 130, 130, 130, 130, 144, 144, 174, 174, 187, 187, 215, 215, 251, 251, 251, 251, 329, 329, 380, 380, 416, 416, 426, 426, 457, 457, 459, 459, 477, 477, 533, 533, 534, 534, 560, 560, 565, 565, 579, 579, 583, 583, 611, 611, 623, 623, 629, 629, 631, 631, 655, 655, 715, 715, 772, 772, 790, 790, 810, 810, 837, 837, 849, 849, 883, 883], "q = (1/2, 0, 0)": [112, 112, 113, 113, 125, 125, 130, 130, 134, 134, 153, 153, 167, 167, 186, 186, 222, 222, 227, 227, 245, 245, 329, 329, 400, 400, 439, 439, 452, 452, 456, 456, 465, 465, 480, 480, 500, 500, 527, 527, 533, 533, 566, 566, 568, 568, 574, 574, 621, 621, 625, 625, 636, 636, 641, 641, 674, 674, 687, 687, 738, 738, 783, 783, 823, 823, 838, 838, 845, 845, 897, 897], "q = (1/2, 1/2, 0)": [117, 117, 118, 118, 119, 119, 121, 121, 135, 135, 155, 155, 168, 168, 189, 189, 219, 219, 229, 229, 245, 245, 329, 329, 408, 408, 440, 440, 442, 442, 451, 451, 466, 466, 474, 474, 515, 515, 528, 528, 544, 544, 547, 547, 568, 568, 574, 574, 621, 621, 625, 625, 645, 645, 646, 646, 663, 663, 689, 689, 740, 740, 778, 778, 828, 828, 837, 837, 844, 844, 897, 897], "q = (0, 0, 1/2)": [117, 120, 123, 127, 134, 138, 147, 147, 148, 150, 155, 163, 192, 194, 205, 216, 236, 238, 250, 253, 256, 267, 324, 326, 351, 364, 376, 425, 439, 467, 471, 477, 484, 490, 494, 501, 515, 533, 552, 556, 560, 566, 567, 580, 589, 590, 596, 597, 600, 613, 621, 626, 632, 637, 637, 652, 654, 688, 689, 698, 761, 772, 775, 780, 796, 803, 817, 831, 835, 844, 882, 884], "q = (0, 1/2, 1/2)": [120, 120, 123, 123, 136, 136, 147, 147, 148, 148, 159, 159, 198, 198, 209, 209, 233, 233, 254, 254, 260, 260, 325, 325, 362, 362, 402, 402, 440, 440, 470, 470, 490, 490, 495, 495, 531, 531, 556, 556, 567, 567, 577, 577, 584, 584, 600, 600, 602, 602, 627, 627, 637, 637, 649, 649, 653, 653, 703, 703, 763, 763, 778, 778, 801, 801, 823, 823, 841, 841, 883, 883], "q = (1/2, 0, 1/2)": [124, 124, 128, 128, 142, 142, 146, 146, 150, 150, 152, 152, 194, 194, 212, 212, 217, 217, 255, 255, 263, 263, 324, 324, 391, 391, 450, 450, 467, 467, 471, 471, 489, 489, 495, 495, 495, 495, 524, 524, 558, 558, 578, 578, 587, 587, 592, 592, 620, 620, 640, 640, 644, 644, 652, 652, 668, 668, 687, 687, 732, 732, 769, 769, 813, 813, 828, 828, 847, 847, 869, 869], "q = (1/2, 1/2, 1/2)": [124, 124, 128, 128, 142, 142, 146, 146, 150, 150, 152, 152, 189, 189, 213, 213, 222, 222, 255, 255, 263, 263, 324, 324, 403, 403, 438, 438, 456, 456, 472, 472, 490, 490, 493, 493, 504, 504, 533, 533, 549, 549, 579, 579, 588, 588, 591, 591, 632, 632, 640, 640, 646, 646, 652, 652, 658, 658, 683, 683, 738, 738, 766, 766, 814, 814, 827, 827, 847, 847, 869, 869]}, "dispersion_cm-1": {"(ζ, 0, 0)": {"ζ = 0": [0, 0, 0, 107, 111, 117, 117, 134, 134, 135, 144, 153, 172, 175, 182, 193, 213, 222, 244, 246, 252, 255, 329, 332, 376, 384, 388, 424, 425, 435, 451, 459, 460, 476, 477, 489, 523, 532, 535, 540, 543, 555, 562, 564, 570, 578, 581, 600, 603, 619, 620, 622, 624, 628, 629, 634, 645, 692, 703, 707, 775, 776, 790, 790, 807, 808, 833, 844, 845, 852, 881, 886], "ζ = 1/4*": [67, 68, 97, 118, 119, 120, 120, 131, 135, 136, 142, 156, 169, 172, 184, 190, 214, 218, 239, 244, 245, 251, 328, 331, 386, 395, 406, 429, 430, 458, 458, 459, 469, 471, 472, 485, 495, 527, 528, 532, 533, 555, 559, 566, 569, 573, 580, 583, 608, 618, 622, 623, 626, 626, 640, 648, 661, 688, 701, 702, 742, 751, 781, 793, 822, 823, 831, 839, 841, 853, 891, 891], "ζ = 1/2": [112, 112, 113, 113, 125, 125, 130, 130, 134, 134, 153, 153, 167, 167, 186, 186, 222, 222, 227, 227, 245, 245, 329, 329, 400, 400, 439, 439, 452, 452, 456, 456, 465, 465, 480, 480, 500, 500, 527, 527, 533, 533, 566, 566, 568, 568, 574, 574, 621, 621, 625, 625, 636, 636, 641, 641, 674, 674, 687, 687, 738, 738, 783, 783, 823, 823, 838, 838, 845, 845, 897, 897]}, "(0, ζ, 0)": {"ζ = 0": [0, 0, 0, 107, 111, 117, 117, 134, 134, 134, 144, 153, 172, 175, 184, 193, 213, 218, 244, 246, 252, 255, 329, 332, 376, 384, 389, 424, 425, 435, 454, 459, 460, 476, 477, 489, 523, 532, 535, 540, 543, 555, 562, 564, 570, 578, 581, 600, 603, 620, 620, 622, 624, 628, 629, 634, 645, 692, 703, 707, 774, 776, 790, 790, 807, 808, 833, 844, 845, 852, 881, 886], "ζ = 1/4*": [36, 37, 55, 94, 95, 124, 125, 128, 133, 134, 144, 147, 173, 174, 185, 191, 214, 217, 247, 248, 253, 254, 328, 330, 377, 382, 397, 425, 426, 432, 455, 459, 460, 469, 476, 477, 531, 533, 535, 539, 555, 556, 563, 565, 569, 579, 580, 594, 605, 622, 623, 624, 627, 628, 629, 633, 637, 681, 702, 718, 773, 774, 790, 790, 808, 809, 834, 842, 847, 852, 881, 885], "ζ = 1/2": [69, 69, 70, 70, 101, 101, 130, 130, 130, 130, 144, 144, 174, 174, 187, 187, 215, 215, 251, 251, 251, 251, 329, 329, 380, 380, 416, 416, 426, 426, 457, 457, 459, 459, 477, 477, 533, 533, 534, 534, 560, 560, 565, 565, 579, 579, 583, 583, 611, 611, 623, 623, 629, 629, 631, 631, 655, 655, 715, 715, 772, 772, 790, 790, 810, 810, 837, 837, 849, 849, 883, 883]}, "(0, 0, ζ)": {"ζ = 0": [0, 0, 0, 107, 111, 117, 117, 134, 134, 134, 144, 153, 172, 182, 184, 186, 213, 213, 244, 246, 252, 255, 329, 332, 376, 384, 388, 424, 425, 435, 451, 459, 460, 476, 477, 489, 523, 532, 535, 540, 543, 555, 564, 566, 570, 578, 581, 600, 603, 619, 620, 622, 624, 628, 629, 634, 645, 692, 703, 707, 774, 776, 790, 790, 807, 808, 833, 844, 845, 852, 881, 886], "ζ = 1/4*": [93, 93, 120, 121, 128, 130, 138, 138, 139, 141, 145, 149, 181, 193, 211, 212, 217, 220, 233, 243, 250, 254, 327, 329, 366, 378, 380, 429, 445, 448, 459, 465, 477, 484, 485, 486, 519, 536, 547, 549, 550, 555, 563, 576, 577, 587, 590, 596, 599, 615, 620, 628, 630, 633, 638, 640, 641, 691, 697, 700, 769, 776, 781, 783, 802, 805, 830, 833, 840, 850, 880, 883], "ζ = 1/2": [117, 120, 123, 127, 134, 138, 147, 147, 148, 150, 155, 163, 192, 194, 205, 216, 236, 238, 250, 253, 256, 267, 324, 326, 351, 364, 376, 425, 439, 467, 471, 477, 484, 490, 494, 501, 515, 533, 552, 556, 560, 566, 567, 580, 589, 590, 596, 597, 600, 613, 621, 626, 632, 637, 637, 652, 654, 688, 689, 698, 761, 772, 775, 780, 796, 803, 817, 831, 835, 844, 882, 884]}}, "density_of_states": {"bin_width_cm-1": 50, "percent_of_modes": [0, 1, 14, 5, 8, 2, 3, 3, 4, 11, 6, 11, 11, 5, 2, 4, 8, 3]}, "mean_frequency_cm-1": 473, "mean_frequency_by_element_cm-1": {"Ho": 138, "Mo": 252, "B": 612}, "debye_temperature_of_the_mean_frequency_K": 907, "widest_gap_cm-1": 56, "branch_groups": [{"branches": 22, "range_cm-1": [0, 267], "kinetic_energy_percent": {"Ho": 54, "Mo": 42}}, {"branches": 2, "range_cm-1": [323, 332], "kinetic_energy_percent": {"Mo": 95}}, {"branches": 36, "range_cm-1": [351, 719], "kinetic_energy_percent": {"B": 98}}, {"branches": 10, "range_cm-1": [729, 853], "kinetic_energy_percent": {"B": 100}}, {"branches": 2, "range_cm-1": [869, 897], "kinetic_energy_percent": {"B": 100}}], "zero_point_energy_meV_per_atom": 87.9, "vibrational_free_energy_meV_per_atom": {"50 K": 88, "100 K": 87, "200 K": 81, "298 K": 70, "600 K": 3, "1000 K": -138}, "vibrational_entropy_J_per_K_mol_atoms": {"50 K": 0.6, "100 K": 2.9, "200 K": 8.6, "298 K": 14.1, "600 K": 27.7, "1000 K": 39.5}, "isochoric_heat_capacity_J_per_K_mol_atoms": {"50 K": 1.8, "100 K": 5.3, "200 K": 11.6, "298 K": 16.2, "600 K": 22.0, "1000 K": 23.8}, "isochoric_specific_heat_at_298_K_J_per_g_K": 0.32, "mean_on_site_force_constant_N_per_m": {"Ho": 199, "Mo": 402, "B": 253}, "rms_displacement_along_one_axis_at_298_K_Å": {"Ho": 0.052, "Mo": 0.043, "B": 0.06}, "rms_displacement_along_one_axis_at_0_K_Å": {"Ho": 0.028, "Mo": 0.028, "B": 0.053}, "rms_displacement_by_axis_at_298_K_Å": {"Ho": {"a": 0.053, "b": 0.053, "c": 0.051}, "Mo": {"a": 0.043, "b": 0.042, "c": 0.044}, "B": {"a": 0.059, "b": 0.058, "c": 0.063}}}, "structure": {"cell": {"a": 6.003, "b": 11.597, "c": 3.609}, "sites": [["Ho", "4g", 0.1274, 0.1494, 0], ["Mo", "4g", 0.129, 0.4168, 0], ["B", "4h", 0.0238, 0.6937, 0.5], ["B", "4h", 0.1142, 0.5476, 0.5], ["B", "4h", 0.1333, 0.9682, 0.5], ["B", "4h", 0.2132, 0.8139, 0.5]], "relaxed_in": "r²SCAN", "starting_structure": "a calculated one from the Materials Project"}, "ground_state": {"method": "r²SCAN", "program": "our DFT code", "energy_above_hull_meV_per_atom": 0, "magnetic_order_without_4f_moments": "none"}, "notes_on_the_results": {"notes": ["The optical frequencies at Γ are without the shift of the longitudinal modes, which takes none above the highest.", "The zone's boundary is listed only where a wave doubles the cell. The softest mode there has 63% of its kinetic energy on Ho, 26% on Mo and 11% on B, and moves the atoms mostly along c. Ho moves furthest."]}, "run_times": {"this_property": ["Our DFT code, r²SCAN single point, 105 runs: from 14 s (24 atoms, 240 k-points) to 84 s (48 atoms, 120 k-points) on 16 vCPUs, summing to 92 min.", "Our DFT code, r²SCAN DFPT permittivity and Born charges with their ground state (24 atoms, 162 k-points, 320-point k-mesh for the field's response in a reduced basis): 6.8 min on 16 vCPUs (AMD EPYC).", "Our DFT code, r²SCAN DFPT permittivity and Born charges with their ground state (24 atoms, 616 k-points, 9,504-point k-mesh for the field's response in a reduced basis): 21 min on 32 vCPUs (Intel Xeon).", "phonopy, phonon spectrum and thermal properties from given force constants (24 atoms): 10 s on 4 vCPUs (Intel Xeon).", "phonopy, phonon density of states from given force constants (24 atoms): 3 s on 4 vCPUs (Intel Xeon).", "phonopy, phonon dispersion from given force constants (24 atoms): 2 s on 4 vCPUs (Intel Xeon).", "Together these used 38 vCPU-hours."]}}